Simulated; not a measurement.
{"formula": "Ni2Ir2Cu", "space_group": "P-1", "property": "plasma frequency and Fermi velocity", "method": {"name": "r²SCAN", "program": "The DFT code and BoltzTraP2 26.3.1", "known_error": "In our tests on 28 metals, its plasma frequencies missed the measured ones by 13% in the median and were mostly too high, most of all in the magnets Fe and FeSn, at 1.7 and 2.6 times the measured."}, "notes": ["BoltzTraP2 interpolated the bands from 10562 irreducible k-points. The sums over the Fermi surface are at 300 K, without spin–orbit coupling. The plasma frequency is Drude's, unscreened. All electrons are taken to have one mean free path λ, which isn't calculated. Correlations that make electrons heavier are left out.", "These are the figures of the magnetic order that is given, and can change much with that order."], "caution": "The crystal's structure or ground state is in some doubt; see the notes after the results.", "structure": {"cell": {"a": 4.484, "b": 4.526, "c": 6.761, "alpha": 109.16, "beta": 102.36, "gamma": 99}, "sites": [["Ni", "2i", 0.2444, 0.2025, 0.1548], ["Ni", "2i", 0.2528, 0.8081, 0.3554], ["Ir", "2i", 0.2481, 0.604, 0.95], ["Ir", "2i", 0.2497, 0.0008, 0.7481], ["Cu", "2i", 0.2546, 0.403, 0.5446]], "relaxed_in": "r²SCAN", "starting_structure": "a calculated one from the Alexandria database"}, "values": {"plasma_frequency_eV": 2.34, "rms_fermi_velocity_1e5_m_per_s": 1.64, "resistivity_times_mean_free_path_1e-16_ohm_m2": 16.6, "lowest_plasma_frequency_eV": 2.02, "highest_plasma_frequency_eV": 2.78, "resistivity_times_mean_free_path_along_best_axis_1e-16_ohm_m2": 12.4, "resistivity_times_mean_free_path_along_worst_axis_1e-16_ohm_m2": 21.3}, "ground_state": {"method": "r²SCAN", "program": "dft", "energy_above_hull_meV_per_atom": 58, "magnetic_order": "antiferromagnetic", "kind_of_order_is_decided_in_this_method": false}, "notes_on_the_results": {"notes": ["The plasma frequency is 2.78 eV at 15° from a, 2.13 at 9° from [01−1] and 2.02 at 17° from [111], with a root mean square of 2.34. On their own k-mesh, these sums have 0.96 states per eV and atom at the Fermi level.", "The resistivity times λ is 12.4 × 10⁻¹⁶ Ω m² at 17° from a, 18.7 at 20° from [01−1] and 21.3 at 11° from [111], with a harmonic mean of 16.6.", "The remaining notes are on the crystal's structure and ground state.", "The magnetic order is undecided, since the lowest states are too close to rank with confidence. DFT often gives a metal weak moments that the real one lacks, so this one's may not be real.", "Spin–orbit coupling takes the ground state's largest spin moment from 0.39 to 0.23 μB."]}, "run_times": {"this_property": ["r²SCAN single point with band energies, 71 runs (20 atoms, 480 k-points, spin-polarised): from 82 s (bands at 241 k-points) to 7.1 min (bands at 258 k-points) on 16 vCPUs, summing to 3.0 h.", "BoltzTraP2, band interpolation and Boltzmann transport, 3 runs (20 atoms): from 9 s (28 bands, 162 irreducible k-points) to 14 s (30 bands, 482 irreducible k-points) on 4 vCPUs (Intel Xeon), summing to 36 s.", "BoltzTraP2, band interpolation and Boltzmann transport, 2 runs (20 atoms, 30 bands): 2.5 min (3,602 irreducible k-points) and 4.7 min (10,562 irreducible k-points) on 32 vCPUs (AMD EPYC).", "Together these used 52 vCPU-hours."]}}